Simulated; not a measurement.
{"formula": "Sr3Ir4Zn4", "space_group": "I-43m", "property": "plasma frequency and Fermi velocity", "method": {"name": "r²SCAN", "program": "The DFT code and BoltzTraP2 26.3.1", "known_error": "In our tests on 28 metals, its plasma frequencies missed the measured ones by 13% in the median and were mostly too high, most of all in the magnets Fe and FeSn, at 1.7 and 2.6 times the measured."}, "notes": ["BoltzTraP2 interpolated the bands from 256 irreducible k-points. The sums over the Fermi surface are at 300 K, without spin–orbit coupling. The plasma frequency is Drude's, unscreened. All electrons are taken to have one mean free path λ, which isn't calculated. Correlations that make electrons heavier are left out."], "caution": "Some of these results are doubtful; see the notes after them.", "values": {"plasma_frequency_eV": 0.88, "rms_fermi_velocity_1e5_m_per_s": 3.19, "resistivity_times_mean_free_path_1e-16_ohm_m2": 206}, "structure": {"cell": {"a": 7.763}, "sites": [["Sr", "6b", 0, 0.5, 0.5], ["Ir", "8c", 0.1212, 0.1212, 0.1212], ["Zn", "8c", 0.3034, 0.3034, 0.3034]], "relaxed_in": "r²SCAN", "starting_structure": "a calculated one from the Alexandria database"}, "ground_state": {"method": "r²SCAN", "program": "dft", "energy_above_hull_meV_per_atom": 3, "magnetic_order": "none"}, "notes_on_the_results": {"notes": ["On their own k-mesh, these sums have 0.062 states per eV and atom at the Fermi level.", "In this method it has few carriers, whose number rests on a slight overlap of the bands, so these figures are only rough."]}, "run_times": {"this_property": ["r²SCAN single point with band energies, 2 runs (11 atoms, 6×6×6 k-mesh): 20 s (bands at 20 k-points) and 28 s (bands at 47 k-points) on 4 vCPUs (AMD EPYC).", "r²SCAN single point with band energies, 5 runs (11 atoms, 6×6×6 k-mesh): from 8 s (bands at 104 k-points) to 30 s (bands at 320 k-points) on 16 vCPUs (AMD EPYC), summing to 1.7 min.", "BoltzTraP2, band interpolation and Boltzmann transport, 4 runs (11 atoms): from 3 s (6 bands, 20 irreducible k-points) to 4 s (9 bands, 256 irreducible k-points) on 4 vCPUs (AMD EPYC), summing to 13 s.", "Together these used 31 vCPU-minutes."]}}